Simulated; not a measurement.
{"formula": "Cs3Mg2CdCl9", "space_group": "P-3m1", "property": "electric field gradients and quadrupole couplings", "method": {"name": "r²SCAN+rVV10", "program": "dft", "known_error": "In our tests on 74 crystals, 83 quadrupole couplings of various elements lay typically 10% from the measured ones, and within 25% four times in five, though small ones can be far off."}, "notes": ["The gradients are for atoms at rest. Vzz is the tensor's principal value of largest size. A coupling is the size of eQVzz/h, for the isotope's tabulated quadrupole moment Q (Stone, IAEA, INDC(NDS)-0833, 2021). A site's number counts its element's sites in the structure's order.", "The remaining notes are on the crystal's structure and ground state.", "The gap of a halide in r²SCAN+rVV10 is typically 25 to 35% too narrow, by our tests."], "structure": {"cell": {"a": 7.208, "c": 8.835}, "sites": [["Cs", "1a", 0, 0, 0], ["Cs", "2d", "1/3", "2/3", 0.335], ["Mg", "2d", "1/3", "2/3", 0.8395], ["Cd", "1b", 0, 0, 0.5], ["Cl", "3e", 0.5, 0, 0], ["Cl", "6i", 0.1706, 0.8294, 0.6725]], "relaxed_in": "r²SCAN+rVV10", "starting_structure": "a calculated one from the Alexandria database"}, "values": {"sites": {"Cs1": {"Vzz_1e21_V_per_m2": 0.114, "asymmetry": 0.0, "isotope": "133Cs", "quadrupole_coupling_size_MHz": 0.0095, "highest_NQR_line_MHz": 0.002}, "Cs2": {"Vzz_1e21_V_per_m2": -0.026, "asymmetry": 0.0, "isotope": "133Cs", "quadrupole_coupling_size_MHz": 0.0021, "highest_NQR_line_MHz": 0.0005}, "Mg": {"Vzz_1e21_V_per_m2": 0.023, "asymmetry": 0.0, "isotope": "25Mg", "quadrupole_coupling_size_MHz": 0.11, "highest_NQR_line_MHz": 0.033}, "Cd": {"Vzz_1e21_V_per_m2": -0.33, "asymmetry": 0.0}, "Cl1": {"Vzz_1e21_V_per_m2": 9.03, "asymmetry": 0.0, "Vzz_axis": "towards a neighbouring Mg", "isotope": "35Cl", "quadrupole_coupling_size_MHz": 17.8, "highest_NQR_line_MHz": 8.92}, "Cl2": {"Vzz_1e21_V_per_m2": 10.8, "asymmetry": 0.0, "Vzz_axis": "along its bonds to Cd and Mg", "isotope": "35Cl", "quadrupole_coupling_size_MHz": 21.2, "highest_NQR_line_MHz": 10.6}}}, "ground_state": {"method": "r²SCAN+rVV10", "program": "dft", "energy_above_hull_meV_per_atom": 9, "magnetic_order": "none"}, "notes_on_the_results": {"notes": ["By Löwdin's projections, Cl1's p orbital along the axis of Vzz holds 1.86 electrons, and the two across it 1.89 each on average; Cl2's p orbital along the axis of Vzz holds 1.83 electrons, and the two across it 1.89 each on average. These counts move charge from anions to cations, so they compare only between sites with like neighbours, and to about 0.03 electron. In our tests an imbalance of under 0.2 electron followed the gradient poorly."]}, "run_times": {"this_property": ["r²SCAN+rVV10 single point with electric field gradients (15 atoms, 5×5×5 k-mesh): 27 s on 4 vCPUs (Intel Xeon).", "r²SCAN+rVV10 single point (15 atoms, 5×5×5 k-mesh): 41 s on 4 vCPUs (Intel Xeon).", "Together these used 4.5 vCPU-minutes."]}}